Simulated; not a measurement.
{"formula": "La2Zn3InAl4", "space_group": "P-4m2", "property": "Bader charges", "method": {"name": "r²SCAN, with Bader's analysis of the density", "program": "our DFT code", "known_error": "In our tests on over 100 crystals, our DFT code's and VASP's mean charges of an element differed by 0.01 e in the median, and by about 0.3 e at most, in perchlorates, where our DFT code's match a calculation with all the electrons."}, "notes": ["Sites are numbered by element in the order of the structure's list, and are given only where an element's atoms differ by 0.05 e or more.", "A Bader charge is not an oxidation state: in a salt it's usually smaller, and in an alloy it also counts how the atoms share the space.", "Our own script averages the atoms' charges, and gives any maximum of the density on a bond between two like atoms of a non-metal or metalloid to those atoms.", "Electrons between the atoms, as in an electride, count as an atom's unless the density has a maximum there."], "structure": {"cell": {"a": 4.336, "c": 11.038}, "sites": [["La", "2g", 0, 0.5, 0.2551], ["Zn", "1a", 0, 0, 0], ["Zn", "2g", 0, 0.5, 0.6304], ["In", "1b", 0.5, 0.5, 0], ["Al", "1c", 0.5, 0.5, 0.5], ["Al", "1d", 0, 0, 0.5], ["Al", "2g", 0, 0.5, 0.8543]], "relaxed_in": "r²SCAN", "starting_structure": "a calculated one from the Alexandria database"}, "values": {"mean_charges_e": {"La": 1.38, "Zn": -1.3, "In": -1.04, "Al": 0.55}, "charges_of_unlike_sites_e": {"Zn1": -0.64, "Zn2": -1.64, "Al1": 0.62, "Al2": 0.61, "Al3": 0.49}, "mean_basin_volumes_Å3": {"La": 23.6, "Zn": 23.4, "In": 27.5, "Al": 15.6}}, "ground_state": {"method": "r²SCAN", "program": "our DFT code", "energy_above_hull_meV_per_atom": 24, "magnetic_order": "none"}, "run_times": {"this_property": ["Our DFT code, r²SCAN single point with Bader charges (10 atoms, 432 k-points): 42 s on 4 vCPUs (AMD EPYC)."]}}